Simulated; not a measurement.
{"subject": "Segregation of Cl in place of Cu to the metastable form of the coincidence interface of Al-terminated θ-CuAl2(001) with Ta-terminated WC-type TaN(0001)", "series": ["Guests in place of Cu at the metastable form of the coincidence interface of Al-terminated θ-CuAl2(001) with Ta-terminated WC-type TaN(0001), in which the guest changes", "Cl in place of Cu at the interfaces of CuAl2 (θ phase), in which the other material or the faces that meet changes"], "method": "Plane-wave PAW r²SCAN, at a cutoff of 510 eV, with no spin–orbit coupling, zero-point energy or entropy. The periodic cell has 198 sites and one guest for every 1.08 nm² of the interface, 8.5 Å from its images. Its size is fixed, and its second interface, whose atoms are held, is 13.0 Å away across the CuAl2. The learned potential PET-MAD proposed forms at the interface from 45 starts. r²SCAN relaxed 6 of those forms, mostly the likeliest to be lowest. The perfect crystal, in a cell of 96 sites, was searched likewise. Throughout, the perfect crystal included, the guest replaces one Cu atom. It may prefer another sort of site, which isn't compared here. A guest beside a vacancy wasn't tried, and a large one may lie lower there. Nor was it tried on the sites of the TaN or inside that, where it may lie lower. Relaxations ran to 0.015 eV/Å, looser than the program's default, on 4 k-points with a Gaussian smearing of 0.25 eV. Each energy is a single point on 22 k-points, at a smearing of 0.15 eV, with a search for lower electronic states, extrapolated to no smearing. In those the program solves a few k-points and interpolates to the rest, which isn't its default, and the search's trials take a coarser mesh. The other cells' meshes are about as dense. The other methods are such single points on r²SCAN's lowest structures, scaled to their own volume of CuAl2: PBEsol (480 eV, lengths × 1.0011) and RPBE (480 eV, lengths × 1.0199). Neighbours are an element's atoms up to 1.25 times as far as its nearest. A Bader charge is left out where the program warned that the basins are ill-defined. A segregation energy is a form's energy less that of the guest's lowest form in the perfect crystal, so a negative one means that the interface binds it. Whether the guest would dissolve or precipitate isn't tested.", "known_errors": "In our tests on 6 cases at interfaces, twice the area moved the lowest segregation energy by 0.04 eV on average (8% of the mean size, and at most 0.11 eV), and the change in the work of separation by 0.07 eV on average (8% of the mean size, and at most 0.18 eV). Harder searches on other potentials found a form over 0.05 eV lower, in the bulk or at the interface, in none of 20 random cases, and on the faces in 4 of 20. None of those tests had a compound wire or SiO2. ", "lab_check": "Too few measurements could be compared to pass or fail our segregation energies at interfaces. Against the only one, a loosely measured enthalpy at Al's interface with Al₂O₃, r²SCAN bound the guest too weakly, by 57% of the measured size.", "clean_interface": {"method": "r²SCAN", "surface_cells_of_wire_and_partner": [3, 15], "angle_between_their_shortest_lattice_vectors_deg": 15.0, "wire_strain_percent": 0, "partner_principal_strains_percent": [0.1, -3.7], "wire_thickness_A": 13.0, "partner_thickness_A": 11.0, "wire_atoms_in_a_full_layer": 18, "wire_atoms_added_at_the_interface": 3, "wires_outer_layers": [{"atoms": 15, "spacing_from_the_partners_first_layer_A": 2.29}], "pairs_across_the_interface": {"Al-N": {"shortest_A": 3.72}, "Al-Ta": {"shortest_A": 2.7, "within_3.49_A": {"pairs_per_nm2": 38.9, "mean_A": 2.84}}, "Cu-N": {"shortest_A": 3.61}, "Cu-Ta": {"shortest_A": 2.63, "within_3.62_A": {"pairs_per_nm2": 2.8, "mean_A": 2.74}}}, "work_of_separation_J_m2": 3.94, "parted_face": "The faces keep the interface's own arrangement or number of atoms, so they aren't both perfect.", "work_of_adhesion_against_a_perfect_face_J_m2": 3.65, "work_of_parting_one_layer_within_the_wire_J_m2": 2.19, "found_by": "learned potentials' searches over translations and the number of the wire's formula units, with the lowest forms relaxed in r²SCAN. The orientation and termination were chosen, and the interface was kept sharp."}, "doubts": ["Some of these results are doubtful; see the notes after them."], "in_the_perfect_crystal": [{"form": "off its site, with one Cu site left empty 2.8 Å away", "r²SCAN": {"site_without_the_guest": {"neighbours": "2 Cu at a mean 2.40 Å and 8 Al at a mean 2.56 Å", "Voronoi_volume_A3": 12.1}, "guest_off_that_site_A": 2.82, "guest_to_neighbours_A": {"Al": [2.3, 2.3, 2.41, 2.42], "Cu": [3.12, 3.12, 3.26, 3.68, 3.69, 3.85, 3.85, 3.86, 3.86]}, "guest_Voronoi_volume_A3": 16.5, "largest_move_of_the_host_A": 0.69}}], "at_the_interface": [{"form": "off its site, 3.2 Å from the plane, with one Cu site left empty 1.6 Å away", "such_places_per_nm2": 0.93, "r²SCAN": {"site_without_the_guest": {"neighbours": "6 Al at a mean 2.46 Å and 2 Cu at a mean 2.59 Å", "Voronoi_volume_A3": 13.6}, "guest_off_that_site_A": 1.56, "guest_to_neighbours_A": {"Al": [2.26, 2.34, 2.4]}, "guest_Voronoi_volume_A3": 17.7, "largest_move_of_the_host_A": 1.26, "segregation_energy_eV": -1.89}}, {"form": "off its site, 2.1 Å from the plane, with one Cu site (the tightest) left empty 1.8 Å away", "such_places_per_nm2": 0.93, "r²SCAN": {"site_without_the_guest": {"neighbours": "1 Cu at a mean 2.33 Å and 7 Al at a mean 2.46 Å", "Voronoi_volume_A3": 12.6}, "guest_off_that_site_A": 1.8, "guest_to_neighbours_A": {"Al": [2.31, 2.38, 2.49], "Cu": [2.42]}, "guest_Voronoi_volume_A3": 17.5, "largest_move_of_the_host_A": 0.65, "segregation_energy_eV": -1.52}}, {"form": "off its site, 3.1 Å from the plane, with one Cu site left empty 1.9 Å away", "such_places_per_nm2": 0.93, "r²SCAN": {"site_without_the_guest": {"neighbours": "7 Al at a mean 2.48 Å and 1 Cu at a mean 2.40 Å", "Voronoi_volume_A3": 12.8}, "guest_off_that_site_A": 1.88, "guest_to_neighbours_A": {"Al": [2.35, 2.49, 2.57, 2.71], "Cu": [2.98, 3.35, 3.66, 3.72]}, "guest_Voronoi_volume_A3": 19.5, "largest_move_of_the_host_A": 1.52, "guest_Bader_charge_e": -1.08, "segregation_energy_eV": -1.4}}, {"form": "in place of Cu, 2.2 Å from the plane", "such_places_per_nm2": 0.93, "r²SCAN": {"site_without_the_guest": {"neighbours": "3 Cu at a mean 2.44 Å and 7 Al at a mean 2.65 Å", "Voronoi_volume_A3": 13.2}, "guest_off_that_site_A": 1.18, "guest_to_neighbours_A": {"Cu": [2.26], "Al": [2.28, 2.4, 2.58]}, "guest_Voronoi_volume_A3": 17.3, "largest_move_of_the_host_A": 0.65, "segregation_energy_eV": -1.36}}, {"form": "in place of Cu, 1.0 Å from the plane (the roomiest site)", "such_places_per_nm2": 0.93, "r²SCAN": {"site_without_the_guest": {"neighbours": "1 Cu at a mean 2.37 Å, 6 Al at a mean 2.76 Å and 3 Ta at a mean 2.74 Å", "Voronoi_volume_A3": 14.9}, "guest_off_that_site_A": 0.4, "guest_to_neighbours_A": {"Ta": [2.43, 2.45, 2.46], "Cu": [2.63], "Al": [2.89, 2.92, 3.07, 3.07, 3.17, 3.18], "N": [3.22]}, "guest_Voronoi_volume_A3": 16.9, "largest_move_of_the_host_A": 0.3, "segregation_energy_eV": -1.31}}, {"form": "in place of Cu, 2.0 Å from the plane", "such_places_per_nm2": 0.93, "r²SCAN": {"site_without_the_guest": {"neighbours": "7 Al at a mean 2.49 Å and 1 Cu at a mean 2.41 Å", "Voronoi_volume_A3": 13.0}, "guest_off_that_site_A": 1.05, "guest_to_neighbours_A": {"Al": [2.34, 2.34, 2.46, 2.56], "Ta": [3.11]}, "guest_Voronoi_volume_A3": 17.6, "largest_move_of_the_host_A": 0.75, "segregation_energy_eV": -1.01}}], "lowest_form": {"segregation_energy_eV": {"r²SCAN": -1.89, "PBEsol": -1.89, "RPBE": -1.78}, "agreement": "The methods agree on the sign. In r²SCAN, PBEsol and RPBE the interface binds the guest. They span 0.11 eV, or 6% of the largest."}, "cohesion": {"method": "The cell is parted between its two materials by 13 Å of vacuum, with a dipole correction, and relaxed. The change in the work of separation is the guest's energy on the faces less that in its lowest form at the interface (Rice and Wang's measure), so a positive one strengthens it and a negative one embrittles it. This is ideal brittle parting, with no plasticity, and it matters only as far as the guest gathers there. r²SCAN relaxed 5 of the potential's forms on the faces. The two materials stay joined at the cell's second interface.", "lab_check": "This sort missed its lab check, of the sign of a guest's effect on adhesion. With the guest in the lowest form that counted on either face, r²SCAN (in some cases r²SCAN+rVV10) had the right sign in 12 of 13 cases where it lowers a measured adhesion, and in 6 of 11 where it raises one (3 of 11 before we found values on oxides' faces unsound, and stopped counting them). With the guest kept on the wire's face those were 9 of 13 and 9 of 11. Most of the measurements are loose, and a bare face can be far more reactive than a real one.", "doubts": ["Some of these results are doubtful; see the notes after them."], "with_the_guest_on_the_face_of_the_wire": {"form": "2.1 Å beyond the outermost plane of the face of CuAl2, with one Cu site left empty 3.3 Å away", "r²SCAN": {"site_without_the_guest": {"neighbours": "4 Al at a mean 2.42 Å and 1 Cu at a mean 2.96 Å"}, "guest_off_that_site_A": 3.32, "guest_to_neighbours_A": {"Al": [2.11]}, "largest_move_of_the_host_A": 0.9, "change_in_work_function_eV": 0.55, "segregation_energy_eV": -5.35}, "change_in_work_of_separation_eV_per_guest": {"r²SCAN": -3.46, "PBEsol": -3.24, "RPBE": -3.12}, "at_this_coverage": {"r²SCAN": {"J_m2": -0.51, "percent_of_the_clean_work": -13.0}}, "agreement": "The methods agree on the sign. In r²SCAN, PBEsol and RPBE it lowers the work of this parting, which may not be the easiest. They span 0.34 eV, or 10% of the largest."}, "with_the_guest_on_the_face_of_the_other_material": "No form there counted, so there's no value, though that parting may be the easier one.", "notes_on_the_results": {"doubts": ["Relaxed again without the guest, the host of the form on the CuAl2 ends in another form, 0.31 eV below the clean parted cell in r²SCAN. The guest's energies there count from that host. If it takes that form only once the guest has gone, they're too high by as much.", "In r²SCAN, on the faces, the cell without the guest is magnetic, which may be an artefact.", "The clean CuAl2 parts more easily within itself, so this isn't where the joint would break, and its own atoms may also gain by staying on the other face.", "So its faces are metastable, and the value of a guest that disturbs them is unsure by up to about 0.5 eV."]}}, "structure": {"about": "The lowest form at the interface, relaxed in r²SCAN, in Å, from the guest outwards. The interface is normal to z.", "cell": [[6.001, 6.001, 0.0], [-12.001, 6.001, 0.0], [-0.606, -0.121, 23.986]], "atoms": "Cl 0.00 0.00 0.00; Al -0.23 0.00 2.24; Al -1.26 1.84 -0.71; Al 1.91 -1.34 -0.55; Al -1.56 -2.13 -1.01; Cu -2.60 0.04 -2.00; Al 2.42 2.11 -0.85; Cu -3.18 -0.95 0.29; Al 1.99 1.86 1.97; Al -0.47 -0.93 -3.21; Cu 0.61 3.31 0.37; Al 2.56 -0.89 2.14; Cu 0.54 -2.93 -1.90; Al -1.10 2.68 2.07; Al 0.70 -2.83 2.08; Al -2.07 -2.05 2.11; Cu 3.60 0.19 0.34; Al 1.40 0.95 -3.23; Cu 0.41 2.98 -2.10; Cu -2.88 0.75 2.16; Cu 3.46 0.07 -2.01; Al -3.81 1.49 -0.23; Al -1.52 1.98 -3.41; Al 2.50 -1.95 -3.22; Ta 1.48 0.36 4.35; Ta -0.50 -1.65 4.38; Ta -1.32 1.16 4.39; Al -1.46 4.48 -0.50; Al 2.65 -3.80 -0.98; Al 4.62 -1.87 -0.78; Cu -2.47 0.01 -4.46; Al -4.95 -0.79 -1.24; Al -3.47 -2.07 -3.26; Cu 0.51 -2.97 -4.36; Al 4.74 1.26 2.09; Al -4.82 -1.06 2.09; Ta 0.68 3.16 4.34; Cu 0.47 2.95 -4.53; Al 3.49 -3.73 2.04; Ta 2.29 -2.47 4.37; Al -3.74 3.56 2.06; Ta -3.30 -0.85 4.40; Cu 3.50 0.05 -4.38; Al -4.53 1.01 -3.29; Al 5.53 1.18 -0.71; Al 1.35 -0.82 -5.58; N -0.13 -0.04 5.83; Al 4.48 2.08 -3.22; Al 5.40 -1.64 2.05; Ta 3.48 2.36 4.33; Al 1.41 -4.99 -3.12; Al -1.50 -2.06 -5.52; Ta 4.28 -0.45 4.36; Al -3.37 3.97 -3.31; Ta 0.29 -4.45 4.36; Ta -2.12 3.95 4.36; Al -5.68 1.57 2.12; Cu -5.42 3.17 0.30; Ta -4.11 1.95 4.39; Al -0.60 1.13 -6.25; N 1.87 1.97 5.81; Al 2.57 2.04 -5.53; Al 5.57 -0.88 -3.13; N 2.67 -0.84 5.82; Cu 3.21 -5.63 0.39; N -0.93 2.77 5.83; N 0.68 -2.85 5.83; Cu -5.38 3.07 -2.05; N -2.12 -2.04 5.83; N -2.93 0.76 5.84; Al 4.48 -3.85 -3.17; Al -6.66 1.23 -0.66; Al -3.47 1.97 -5.77; Al 2.56 -3.92 -5.38; Al -4.58 -0.89 -5.46; Al -1.47 4.02 -5.80; Al 4.53 -1.98 -5.41; Cu -2.69 -0.31 -6.83; Ta 1.48 0.36 7.25; Al -6.56 -1.00 -3.34; Ta 5.08 -3.26 4.35; Cu 0.46 -3.17 -6.72; Ta -0.52 -1.64 7.26; Ta -1.32 1.16 7.27; Ta 3.09 -5.26 4.38; Ta -6.11 -0.04 4.37; Al 7.46 -0.83 -0.84; N 4.68 1.16 5.82; Cu 0.84 3.25 -6.84; Cu -5.43 3.09 -4.44; N 3.47 -3.65 5.83; Cu 3.77 0.12 -6.72; N -4.93 -1.24 5.82; Al 7.45 0.33 2.06; N -3.73 3.57 5.83; Al -7.56 -0.57 2.13; Ta 0.68 3.16 7.26; Al 5.81 0.78 -5.44; Ta 2.28 -2.44 7.27; Ta -3.33 -0.84 7.27; N 5.47 -1.64 5.82; Al 2.91 -2.34 -7.42; N -5.73 1.56 5.84; Ta 3.48 2.36 7.25; Ta 7.08 -1.25 4.34; Ta 4.28 -0.44 7.26; Al -6.43 0.97 -5.40; Ta 0.28 -4.44 7.26; Ta -2.13 3.96 7.27; Al 0.72 -0.15 -8.54; Ta -4.13 1.96 7.28; N -0.13 -0.04 8.70; Cu -8.53 0.06 -2.06; Al -1.34 -2.01 -8.44; Cu -1.76 0.47 -8.80; Al 2.58 1.90 -8.44; Al -2.23 2.80 -8.34; Cu 0.10 2.32 -8.80; N 1.87 1.97 8.70; N 2.67 -0.84 8.71; N -0.93 2.77 8.71; N 0.68 -2.84 8.72; N -2.13 -2.04 8.71; N -2.93 0.77 8.72; Cu -5.74 2.81 -6.80; Cu 0.99 -2.64 -8.90; Ta 5.07 -3.24 7.27; Cu 3.21 -0.42 -8.90; Ta 3.08 -5.24 7.27; N 7.48 0.36 5.83; Al -4.39 1.07 -8.35; Ta -6.13 -0.04 7.28; Al -3.98 -1.47 -8.58; Cu -8.55 0.00 -4.46; N -7.72 -0.44 5.84; N 4.67 1.16 8.71; Al 2.13 -4.75 -8.53; Al 7.74 -1.20 -6.28; N 3.47 -3.64 8.73; N -4.93 -1.23 8.72; Al 5.29 1.28 -8.55; N -3.73 3.57 8.73; Al 5.31 -1.56 -8.51; Ta 7.07 -1.24 7.27; Ta 1.47 0.36 10.15; Ta -0.53 -1.64 10.15; Ta -1.33 1.17 10.15; Cu -4.55 3.43 -8.72; N 5.47 -1.64 8.72; Cu -2.86 5.12 -8.72; N -5.73 1.57 8.73; Al -6.51 -1.05 -8.34; Ta 0.67 3.17 10.16; Ta 2.27 -2.44 10.18; Cu -8.28 0.33 -6.80; Ta -3.33 -0.84 10.16; Ta 3.47 2.36 10.15; Ta 4.27 -0.44 10.16; Ta 0.05 -1.48 -10.96; Ta -0.70 1.26 -10.98; Ta 0.27 -4.44 10.16; Ta -2.13 3.97 10.19; Ta 2.05 0.51 -10.97; Ta -4.13 1.97 10.19; Al -7.13 1.68 -8.54; Ta -2.71 -0.75 -10.94; Ta 2.90 -2.34 -10.83; N 7.47 0.36 8.72; Ta 1.31 3.27 -10.95; N -0.14 -0.03 11.55; Ta -3.50 2.05 -10.87; N -7.73 -0.44 8.73; Ta -1.49 4.07 -10.87; Ta 0.87 -4.32 -10.95; Ta 5.07 -3.24 10.18; Ta 3.07 -5.24 10.18; Ta 4.07 2.49 -10.89; N 1.87 1.98 11.58; Ta -6.13 -0.04 10.19; N 2.66 -0.84 11.62; N -2.14 -2.04 11.58; N -0.93 2.77 11.59; N 0.67 -2.82 11.62; N -2.94 0.76 11.59; Ta 4.88 -0.30 -10.95; Ta -5.50 0.06 -10.82; Ta 7.07 -1.24 10.18; N 4.65 1.19 11.58; Ta 3.68 -5.14 -10.92; N 3.47 -3.63 11.62; N -4.94 -1.23 11.60; Ta 5.71 -3.12 -10.91; N -3.74 3.58 11.65; N 5.46 -1.63 11.60; N -5.73 1.56 11.64; Ta 7.66 -1.09 -10.91; N 7.47 0.38 11.60; N -7.72 -0.44 11.64"}, "notes_on_the_results": {"doubts": ["The clean interface is only metastable. ", "A form that counts at the interface moves three or more of the host's atoms by over 0.6 Å in this narrow cell, so its energy may depend on the coverage. "]}, "run_times": ["relaxations with the learned potential PET-MAD, which propose the guest's sites, 3 runs (96 to 198 atoms): 146 to 776 s each on 16 vCPUs (AMD EPYC).", "r²SCAN relaxation, 7 runs (96 atoms): 94 to 353 s each on 8 vCPUs (AMD EPYC, Intel Xeon).", "r²SCAN single point, with a search for lower electronic states, in the DFT code, 2 runs (96 atoms): 359 to 834 s each on 8 vCPUs (AMD EPYC, Intel Xeon).", "PBEsol stresses of the perfect crystal, for its lattice, in the DFT code (6 atoms): 51 s on 16 vCPUs (AMD EPYC).", "PBEsol single point, with a search for lower electronic states, in the DFT code, 2 runs (96 atoms): 186 to 325 s each on 8 vCPUs (Intel Xeon).", "RPBE stresses of the perfect crystal, for its lattice, in the DFT code (6 atoms): 49 s on 16 vCPUs (AMD EPYC).", "RPBE single point, with a search for lower electronic states, in the DFT code, 2 runs (96 atoms): 235 to 282 s each on 8 vCPUs (AMD EPYC, Intel Xeon).", "r²SCAN relaxation, 12 runs (198 atoms): 418 to 1,675 s each on 16 vCPUs (AMD EPYC, Intel Xeon).", "r²SCAN single point, with a search for lower electronic states, in the DFT code, 2 runs (198 atoms): 1,710 to 2,715 s each on 16 vCPUs (AMD EPYC, Intel Xeon).", "r²SCAN single point, with a search for lower electronic states, in the DFT code, 9 runs (198 atoms): 60 to 523 s each on one H100.", "PBEsol single point, with a search for lower electronic states, in the DFT code, 5 runs (198 atoms): 32 to 86 s each on one H100.", "PBEsol single point, with a search for lower electronic states, in the DFT code, 2 runs (198 atoms): 38 to 74 s each on one H200.", "RPBE single point, with a search for lower electronic states, in the DFT code, 5 runs (198 atoms): 35 to 202 s each on one H100.", "RPBE single point, with a search for lower electronic states, in the DFT code, 2 runs (198 atoms): 30 to 178 s each on one H200.", "r²SCAN relaxation (198 atoms): 26 s on one H200.", "r²SCAN relaxation, 10 runs (198 atoms): 24 to 113 s each on one H100.", "r²SCAN single point, with a search for lower electronic states, in the DFT code (198 atoms): 482 s on one H200."]}